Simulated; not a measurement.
{"formula": "La2TiPd3Ge4", "space_group": "P-4m2", "property": "orbital make-up of the electronic states", "method": {"name": "r²SCAN, with Löwdin's projections of the states", "program": "our DFT code", "known_error": "In our tests on 61 crystals, our DFT code and VASP agreed within 0.05 eV on a centre and 1 point on a share nine times in ten, but another choice of orbitals often changes a share by 10 to 60% of itself, and typically moves a centre by 0.1 eV, or by 0.3 for an early metal's d and 0.7 for a metal's p."}, "notes": ["Our DFT code projects the states on free atoms' orbitals, made orthogonal by Löwdin's method, and our own script averages over energy, so counts and shares are approximate.", "A shell's centre is the mean energy of the middle 80% of its filled states, over all its element's atoms, and its marks are the means around their 10% and 90% points. Its count includes its share of the bonds, so a formally empty shell has one too.", "Energies are from the Fermi level, and states are counted down to −12 eV, or −17 for La 5d, Ti 3d, Ge 4s and Ge 4p. A shell may have gaps between its marks, so its centre is a mean and needn't be a level. Weight in a distant band can pull a mark far out, and the centre too.", "Densities of states are of both spins, and are converged to about 5%, except beside narrow peaks and in dips. Those at the Fermi level are averaged over about 0.1 eV, so beside a steep edge they take in its tail.", "The rest of the states lies in shells that aren't named, such as most elements' outer s, or in no orbital, as between the atoms. Most metals' empty p shells aren't projected on, so their neighbours' counts and shares take in part of that weight.", "The d shell of La is wide enough to take in part of the neighbours' states, so its weight in the filled states and at the Fermi level can be too high.", "The f shell of La is empty in the free atom, so its count is mixed in from other states, and its weight in the filled states and at the Fermi level depends much on the projection."], "structure": {"cell": {"a": 4.291, "c": 10.752}, "sites": [["La", "2g", 0, 0.5, 0.2602], ["Ti", "1a", 0, 0, 0], ["Pd", "1b", 0.5, 0.5, 0], ["Pd", "2g", 0, 0.5, 0.6245], ["Ge", "1c", 0.5, 0.5, 0.5], ["Ge", "1d", 0, 0, 0.5], ["Ge", "2g", 0, 0.5, 0.8621]], "relaxed_in": "r²SCAN", "starting_structure": "a calculated one from the Alexandria database"}, "values": {"filled_shells": {"La 5d": {"electrons_per_atom": 2.1, "centre_eV": -2.5, "lower_mark_eV": -7.5, "upper_mark_eV": -0.4}, "La 4f": {"electrons_per_atom": 0.2, "centre_eV": -1.66, "lower_mark_eV": -5.0, "upper_mark_eV": -0.2}, "Ti 3d": {"electrons_per_atom": 2.8, "centre_eV": -1.44, "lower_mark_eV": -4.6, "upper_mark_eV": -0.2}, "Pd 4d": {"electrons_per_atom": 9.2, "centre_eV": -3.57, "lower_mark_eV": -5.0, "upper_mark_eV": -1.9}, "Ge 4s": {"electrons_per_atom": 1.4, "centre_eV": -8.63, "lower_mark_eV": -10.3, "upper_mark_eV": -3.3}, "Ge 4p": {"electrons_per_atom": 2.9, "centre_eV": -2.83, "lower_mark_eV": -5.5, "upper_mark_eV": -0.6}}, "states_at_the_fermi_level_per_eV_per_atom": 0.47, "mean_states_per_eV_per_atom_in_ranges_from_the_fermi_level": {"−1.5 to 0 eV": 0.65, "−0.3 to 0 eV": 0.56, "0 to 0.3 eV": 0.31, "0 to 1.5 eV": 0.55}, "shares_at_the_fermi_level_percent": {"Ge 4p": 27, "Ti 3d": 26, "La 5d": 21, "Pd 4d": 16, "La 4f": 3, "Ge 4s": 3, "the rest": 5}, "states_at_the_fermi_level_per_eV_per_atom_of_its_element": {"La 5d": 0.48, "La 4f": 0.073, "Ti 3d": 1.24, "Pd 4d": 0.24, "Ge 4s": 0.031, "Ge 4p": 0.32}}, "ground_state": {"method": "r²SCAN", "program": "our DFT code", "energy_above_hull_meV_per_atom": 35, "magnetic_order": "none"}, "notes_on_the_results": {"notes": ["Within 1.5 eV of the Fermi level the density of states, per eV and atom and averaged over about 0.1 eV, is highest (1.13) at the lower end of that range. Within 1.5 eV of the Fermi level it is lowest (0.23) at +0.25 eV."]}, "run_times": {"this_property": ["Our DFT code, r²SCAN single point with density of states (10 atoms, 256 k-points, 1,350-point k-mesh for the density of states): 34 s on 16 vCPUs (AMD EPYC)."]}}